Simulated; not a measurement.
{"series": "A film of a tetragonal (P4mm) perovskite-type crystal (001), 17 cation planes thick, ending in AO, at the polar bulk's lattice, between NbO₂-ended SrNbO₃(001) electrodes", "what_changes": "the film", "about": "These values are gathered from the members' own records, and the series may have further members that aren't given here. A pair of members is compared in the methods that have both. The methods disagree on it if two put it in opposite orders, each by more than any stated margin, and it's otherwise too close to tell if one is within that margin. Signs are counted likewise. A percentage is null where the mean size is within the margin. Agreement between methods doesn't show that they're right.", "quantities": [{"quantity": "the upward polarisation in the film's middle, as a share of the bulk's at the same strain, after relaxing from the upward state", "methods_and_checks": ["Each is a shorted, periodic stack at 0 K, relaxed in r²SCAN+rVV10 in VASP from one domain, with interfaces that the learned potential PET-MAD proposed. The other methods are single points on that structure. The electrodes are strained onto the film, by amounts and in cells that can differ between members. An alloy is one ordered arrangement. A stack with an electrode of pure Fe, Co or Ni has collinear spin, and any other has no spin, even if it's magnetic. The barriers' changes on switching also miss our mark. Eight are a mean of 0.7 eV (130%) from measured ones, which is worse than guessing no change. SrRuO₃'s screening length on BaTiO₃ is 2.1 and 3.4 times two measured ones. An electrode twice as thick moved two stacks' changes by 0.05 eV (14 and 10%). Faces of nearly the same energy can have very different barriers, and the search can miss a lower one. Between HfO₂, Hf₀.₅Zr₀.₅O₂ and ZrO₂ on one electrode, beyond the usual shift between those films, 30% of the barriers differed by over 0.25 eV (14% of their mean), and the worst by 2.5 eV, which can reverse the change on switching. So such a difference may come from the face that was found, and not from the film or electrode."], "members": [{"member": "KNbO₃", "note": "Its cell has 16 Å², with an electrode strained by up to 1%. Polarised upwards: Its polar displacements reverse part of the way across, and point inwards on both sides, so its polarisation and field are only means over two opposed domains. It has doubts on the k-mesh and a rough line-up. ", "r²SCAN+rVV10": -0.04}, {"member": "PbTiO₃", "note": "Its cell has 15 Å², with an electrode strained by up to 4%. Polarised upwards: Its middle is no longer one crystal: its layers differ, or its cells side by side do, as in domains. So no barrier or polarisation is given. The film is reconstructed at the face that the polarisation points towards, which can move a barrier by several tenths of an eV."}, {"member": "PbZr₀.₅Ti₀.₅O₃", "note": "Its cell has 32 Å², with an electrode strained by up to 1%. Symmetry holds its faces, which may be at a saddle point. It has doubts on the k-mesh, spin and a barrier that electrons in the film probably pin. ", "r²SCAN+rVV10": 0.95}]}]}